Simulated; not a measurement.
{"formula": "Cu2AuGaSe4", "space_group": "I-42m", "property": "band gap", "method": {"name": "HSE06, without phonons or spin–orbit coupling", "program": "dft", "known_error": "In our tests HSE06 closed several narrow gaps, of up to 0.3 eV, and an optical one of 0.75 eV. A zero can also be false where the real crystal has a lower symmetry."}, "notes": ["The calculation keeps the crystal's symmetry, so it could miss a gap that needs orbitals or charges to order, or atoms to pair."], "values": {"band_gap_eV": 0.0, "band_gap_with_spin_orbit_eV": null}, "structure": {"cell": {"a": 5.674, "c": 11.041}, "sites": [["Cu", "4d", 0, 0.5, 0.25], ["Au", "2a", 0, 0, 0], ["Ga", "2b", 0, 0, 0.5], ["Se", "8i", 0.2399, 0.2399, 0.3665]], "relaxed_in": "r²SCAN", "starting_structure": "a calculated one from the Alexandria database"}, "ground_state": {"method": "r²SCAN", "program": "dft", "energy_above_hull_meV_per_atom": 76, "band_gap_eV": 0.0, "band_gap_with_spin_orbit_eV": 0.0, "magnetic_order": "none"}, "notes_on_the_results": {"notes": ["HSE06 with spin–orbit coupling wasn't run, since so plain a metal would have no gap with it either."]}, "run_times": {"this_property": ["HSE06 single point with band energies (8 atoms, 75 k-points, bands at 7 k-points): 28 s on 16 vCPUs (AMD EPYC).", "HSE06 single point (8 atoms, 75 k-points): 20 s on 16 vCPUs (AMD EPYC).", "Together these used 13 vCPU-minutes."]}}